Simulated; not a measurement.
{"series": "Core levels of the products of the adsorption of O3 on the bare (110) faces of zinc-blende semiconductors", "what_changes": "the compound", "about": "These values are gathered from the members' own records, and the series may have further members that aren't given here. A pair of members is compared in the methods that have both. The methods disagree on it if two put it in opposite orders, each by more than any stated margin, and it's otherwise too close to tell if one is within that margin. Signs are counted likewise. A percentage is null where the mean size is within the margin. Agreement between methods doesn't show that they're right.", "quantities": [{"quantity": "O 1s binding energy from the clean face's vacuum level, in eV", "methods_and_checks": ["Plane-wave PAW DFT in VASP 6.6.1, as the difference of total energies with and without a core hole, corrected on a surface for the hole's periodic images. Each functional takes the same structure, which r²SCAN+rVV10 in our DFT code relaxed, mostly from a learned potential's proposal. Each element's binding energies are tied to one measured line, so the functionals' agreement on their size shows little, and it's their changes between members that test them. The runs have a frozen core, and on our test molecules r²SCAN's 2p shifts of Al, Si, P and S were on average 6 to 7% larger than all-electron PySCF's, by up to 0.6 eV, and some metals' were off by as large a share or more. A small shift whose initial- and final-state parts nearly cancel can be off by a larger one. A member with unlike atoms of an element gives the sort that its note names. Unless the quantity names an element, that atom can be of another element from one member to the next, as the one that binds comes first. Outside metals each face has its own zero, its vacuum level, so a change of binding energy between faces includes that of their potentials, and spectra wouldn't show it as it stands. Members can differ in their site and coverage, and their own records have the known errors."], "members": [{"member": "bare GaAs(110)", "note": "1s of O, bonded to 3 Ga of the surface; its sort is unchecked against measurements", "r²SCAN": 535.46, "HSE06": 535.4, "PBEsol": 535.51}, {"member": "bare InP(110)", "note": "1s of O, bonded to P and In of the surface; its sort is unchecked against measurements", "r²SCAN": 535.58, "HSE06": 535.48, "PBEsol": 535.6}, {"member": "bare In₀.₅Ga₀.₅As(110)", "note": "1s of O, bonded to As and 2 Ga of the surface; its sort is unchecked against measurements", "r²SCAN": 535.56, "HSE06": 535.49, "PBEsol": 535.61}, {"member": "bare zinc-blende ZnS(110)", "note": "1s of O, bonded to S and Zn of the surface; the mean of 2 at 536.57 and 1 at 536.55 in r²SCAN; its sort is unchecked against measurements", "r²SCAN": 536.56, "HSE06": 536.5, "PBEsol": 536.61}], "agreement": {"margin": 0.1, "all methods": {"on_each_member's_sign": {"agree": 4, "disagree": 0}, "on_each_pair's_order": {"agree": 3, "disagree": 0, "too_close_to_tell": 3}}, "HSE06 against r²SCAN": {"on_each_member's_sign": {"agree": 4, "disagree": 0}, "on_each_pair's_order": {"agree": 3, "disagree": 0, "too_close_to_tell": 3}, "mean_difference": -0.0725, "mean_absolute_difference_as_percent_of_the_mean_size": 0.0, "mean_absolute_difference_in_changes_between_members_as_percent_of_their_mean_size": 3.9}, "PBEsol against r²SCAN": {"on_each_member's_sign": {"agree": 4, "disagree": 0}, "on_each_pair's_order": {"agree": 3, "disagree": 0, "too_close_to_tell": 3}, "mean_difference": 0.0425, "mean_absolute_difference_as_percent_of_the_mean_size": 0.0, "mean_absolute_difference_in_changes_between_members_as_percent_of_their_mean_size": 2.7}}}, {"quantity": "shift from free O3's O bonded to O, in eV", "methods_and_checks": ["Plane-wave PAW DFT in VASP 6.6.1, as the difference of total energies with and without a core hole, corrected on a surface for the hole's periodic images. Each functional takes the same structure, which r²SCAN+rVV10 in our DFT code relaxed, mostly from a learned potential's proposal. Each element's binding energies are tied to one measured line, so the functionals' agreement on their size shows little, and it's their changes between members that test them. The runs have a frozen core, and on our test molecules r²SCAN's 2p shifts of Al, Si, P and S were on average 6 to 7% larger than all-electron PySCF's, by up to 0.6 eV, and some metals' were off by as large a share or more. A small shift whose initial- and final-state parts nearly cancel can be off by a larger one. A member with unlike atoms of an element gives the sort that its note names. Unless the quantity names an element, that atom can be of another element from one member to the next, as the one that binds comes first. Outside metals each face has its own zero, its vacuum level, so a change of binding energy between faces includes that of their potentials, and spectra wouldn't show it as it stands. Members can differ in their site and coverage, and their own records have the known errors."], "members": [{"member": "bare GaAs(110)", "note": "1s of O, bonded to 3 Ga of the surface; counted from free O3's O bonded to O; its sort is unchecked against measurements", "r²SCAN": -6.29, "HSE06": -6.35, "PBEsol": -6.27}, {"member": "bare InP(110)", "note": "1s of O, bonded to P and In of the surface; counted from free O3's O bonded to O; its sort is unchecked against measurements", "r²SCAN": -6.17, "HSE06": -6.28, "PBEsol": -6.17}, {"member": "bare In₀.₅Ga₀.₅As(110)", "note": "1s of O, bonded to As and 2 Ga of the surface; counted from free O3's O bonded to O; its sort is unchecked against measurements", "r²SCAN": -6.19, "HSE06": -6.26, "PBEsol": -6.16}, {"member": "bare zinc-blende ZnS(110)", "note": "1s of O, bonded to S and Zn of the surface; the mean of 2 at -5.18 and 1 at -5.20 in r²SCAN; counted from free O3's O bonded to O; its sort is unchecked against measurements", "r²SCAN": -5.18, "HSE06": -5.25, "PBEsol": -5.16}], "agreement": {"margin": 0.1, "all methods": {"on_each_member's_sign": {"agree": 4, "disagree": 0}, "on_each_pair's_order": {"agree": 3, "disagree": 0, "too_close_to_tell": 3}}, "HSE06 against r²SCAN": {"on_each_member's_sign": {"agree": 4, "disagree": 0}, "on_each_pair's_order": {"agree": 3, "disagree": 0, "too_close_to_tell": 3}, "mean_difference": -0.0775, "mean_absolute_difference_as_percent_of_the_mean_size": 1.3, "mean_absolute_difference_in_changes_between_members_as_percent_of_their_mean_size": 4.5}, "PBEsol against r²SCAN": {"on_each_member's_sign": {"agree": 4, "disagree": 0}, "on_each_pair's_order": {"agree": 3, "disagree": 0, "too_close_to_tell": 3}, "mean_difference": 0.0175, "mean_absolute_difference_as_percent_of_the_mean_size": 0.3, "mean_absolute_difference_in_changes_between_members_as_percent_of_their_mean_size": 2.7}}}, {"quantity": "shift from the substrate's own line, of a surface atom that the species has changed, in eV", "methods_and_checks": ["Plane-wave PAW DFT in VASP 6.6.1, as the difference of total energies with and without a core hole, corrected on a surface for the hole's periodic images. Each functional takes the same structure, which r²SCAN+rVV10 in our DFT code relaxed, mostly from a learned potential's proposal. Each element's binding energies are tied to one measured line, so the functionals' agreement on their size shows little, and it's their changes between members that test them. The runs have a frozen core, and on our test molecules r²SCAN's 2p shifts of Al, Si, P and S were on average 6 to 7% larger than all-electron PySCF's, by up to 0.6 eV, and some metals' were off by as large a share or more. A small shift whose initial- and final-state parts nearly cancel can be off by a larger one. A member with unlike atoms of an element gives the sort that its note names. Unless the quantity names an element, that atom can be of another element from one member to the next, as the one that binds comes first. Outside metals each face has its own zero, its vacuum level, so a change of binding energy between faces includes that of their potentials, and spectra wouldn't show it as it stands. Members can differ in their site and coverage, and their own records have the known errors."], "members": [{"member": "bare GaAs(110)", "note": "2p3/2 of surface Ga bonded to 3 As, and to O of the species; its sort is unchecked against measurements", "r²SCAN": 0.19, "HSE06": 0.25, "PBEsol": 0.16}, {"member": "bare InP(110)", "note": "2p3/2 of surface P bonded to In, and to 3 O of the species; its sort is unchecked against measurements", "r²SCAN": 3.47, "HSE06": 3.48, "PBEsol": 3.09}, {"member": "bare In₀.₅Ga₀.₅As(110)", "note": "2p3/2 of surface Ga bonded to 2 As, and to O of the species; its sort is unchecked against measurements", "r²SCAN": 0.47, "HSE06": 0.52, "PBEsol": 0.41}, {"member": "bare zinc-blende ZnS(110)", "note": "2p3/2 of surface S bonded to 3 O of the species; its sort is unchecked against measurements", "r²SCAN": 5.03, "HSE06": 5.24, "PBEsol": 4.66}], "agreement": {"margin": 0.1, "all methods": {"on_each_member's_sign": {"agree": 4, "disagree": 0}, "on_each_pair's_order": {"agree": 6, "disagree": 0}}, "HSE06 against r²SCAN": {"on_each_member's_sign": {"agree": 4, "disagree": 0}, "on_each_pair's_order": {"agree": 6, "disagree": 0}, "mean_difference": 0.0825, "mean_absolute_difference_as_percent_of_the_mean_size": 3.6, "mean_absolute_difference_in_changes_between_members_as_percent_of_their_mean_size": 3.5}, "PBEsol against r²SCAN": {"on_each_member's_sign": {"agree": 4, "disagree": 0}, "on_each_pair's_order": {"agree": 6, "disagree": 0}, "mean_difference": -0.21, "mean_absolute_difference_as_percent_of_the_mean_size": 9.2, "mean_absolute_difference_in_changes_between_members_as_percent_of_their_mean_size": 7.8}}}]}